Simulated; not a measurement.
{"kind": "the pinning of a ferroelectric domain wall by a point defect", "material": "Hf₀.₅Zr₀.₅O₂ (ordered, in planes that alternate along c)", "phase": "the polar orthorhombic phase (Pca2₁), with its long axis a, its polar and spacer layers of oxygen stacked along b, and its polar axis c. Its non-polar parent is taken as the cubic fluorite", "condition": "on its own relaxed lattice", "wall": "180° wall on (010), with the tetragonal pattern reversed and the polar layers in register, which is locally Pbca", "domains": "B is A under the operation (a,b,−c) about a cation's site of the cubic fluorite. The tetragonal pattern is the oxygen columns' alternating shift along a.", "route": "As the wall moves, the threefold oxygens pass through the cations' plane, into the next tetrahedron along c. A layer that is half switched shears towards the monoclinic phase, and isn't counted as a form of this wall.", "defect": "Gd in place of Hf paired with a vacancy of O, with a charge of +1", "site": "at (0, 0, 0) and (0.25, −0.25, −0.25) of the non-polar parent's cell. The oxygen's site has 3 cation neighbours in A and 3 in B", "method": "Plane-wave PAW DFT at 0 K, with no applied field and no zero-point energy, in our DFT code, whose builds are named with the runs below. The main method is r²SCAN+rVV10, on whose forces the structures were relaxed. The periodic cell has 168 sites and two walls, and is 35 Å long. Its vectors are held at the clean cell's, midway through a step. The defect repeats every 7.3 Å along the wall, one to 53 Å², and every energy is for that area. A uniform background balances its charge, with no correction. Its images make a charged sheet, whose field can attract a wall that is more polarisable than a domain. One wall was put at 4 places, 5.0 Å apart. At each, the defect began on its own site, wherever the switching had carried that, and its diffusion wasn't searched. Deep in a domain the defect lies 12.0 Å or more from either wall. Each time DFT relaxed it, the learned potential PET-MAD then relaxed 11 shaken copies, and DFT tried the lowest other forms that it found, and those from the wall's other places, if any. PET-MAD also relaxed up to 24 starts each time with one nearby oxygen moved by about 1 Å. DFT tried up to three low forms from those, and any like forms from the other places, short of a hop, which lowered none of the structures. Switching carries one part of the defect along, and a wall that leaves it behind wasn't calculated. A wall's stated distance leaves out any slide or lean of under a fifth of a step. At its lowest place, the host's moves and any empty site count from a clean cell whose wall lies only about there, which can shift them by 0.1 Å or more. A climbing elastic band joins each place to the next. It began on the clean wall's path, and on another too where PET-MAD found a lower one from other orders of the moving rows. The values in r²SCAN, PBEsol, LDA and HSE06 are single points on the main method's structures, stretched to each one's own lattice, which tend to agree better than separate relaxations would. Our DFT code's energies are on a shifted 2×2×1 k-mesh, at a cutoff of 540 eV (510 in HSE06). Its search for lower electronic states was on for each of those points, which were closed shells, without spin. Gd's 4f shell is held in the core, as in a 3+ ion.", "numerical_checks": "For 55 cases in AlN, GaN and ZnO, a cell of 1.5 or 2 times the area, with longer columns, changed 54 bindings by 0.012 eV on average (7% of their mean size, and 0.15 eV at most, though some under 0.04 eV rose by half or more), and one by 0.22 eV, or 46% (GaN's N vacancy with a charge of +3, which took another form in the wider cell). But the barrier through the defect, less the clean wall's, fell in 46 of the 47 that have one, on average by about 100% of its mean size, and in nine enough to change its sign. For three defects in PbTiO₃, at 2.25 times the area, those two changes were 27% and 87%. For six at HfO₂'s Pbca wall, at twice the area, they were 7% and 104%, and for a charged vacancy the second changed sign. At another of HfO₂'s (010) walls three bindings fell by 8 to 38%, most for a charged vacancy that had held the wall partway through a step. So barriers, and such bindings, hold only for the cell that is named. Other walls of fluorites, and the niobates, hadn't been compared so. In 16 cases VASP's bindings on the same structures differed by 4% on average. Three times as many shaken copies changed none of 15 defects in AlN, HfO₂ and PbTiO₃ by over 1 meV, but shakes can miss a lower form altogether. Only fluorites can have had such starts, and the method says if they did. ", "series": ["The 180° wall on (010), with the tetragonal pattern reversed and the polar layers in register, which is locally Pbca, moving so that the threefold oxygens pass through the cations' plane, into the next tetrahedron along c, in Hf₀.₅Zr₀.₅O₂ (ordered, in planes that alternate along c), on its own relaxed lattice, with a defect at (0, 0, 0) and (0.25, −0.25, −0.25) of the non-polar parent's cell, in a supercell of 168 sites, changing the defect", "The 180° wall on (010), with the tetragonal pattern reversed and the polar layers in register, which is locally Pbca, moving so that the threefold oxygens pass through the cations' plane, into the next tetrahedron along c, with Gd in place of a cation paired with a vacancy of O, with a charge of +1, at (0, 0, 0) and (0.25, −0.25, −0.25) of the non-polar parent's cell, in a supercell of 168 sites, changing the crystal"], "lab_check": "No measured wall energy, barrier or binding energy was found for HfO₂ or ZrO₂, so these values are unchecked. Of the first twelve 180° walls calculated in Hf₀.₅Zr₀.₅O₂, the main method's lowest is the one that is locally Pbca, which is the one that has been imaged (PMC8814215). That is a weak test, since earlier calculations agree. A preprint's line scans find more La at two of HfO₂'s walls than in the domains (arXiv:2603.15041), and our mark, set beforehand, was that La paired with a vacancy binds by over 0.05 eV at more than half of the walls. It does so at four of the six that were calculated, one of them by only 0.07 eV, and the other two give no binding, since the vacancy hops. That too is weak, as it tests only a sign, and our rule for telling a hop was settled after those runs.", "doubts": ["Some of these results are doubtful; see the notes after them."], "frame": "The wall lies in the xy plane, with the domain A above it and B below, and a step moves it upwards, so that B grows. From the non-polar parent, A's cations are shifted against its anions towards +x, and B's towards −x, and at a 90° wall both towards +z as well. A row is a line of atoms along x.", "meanings": "The binding energy is how far the lowest of the wall's places lies below the defect deep in the domain that it prefers. It's about zero or negative for a defect that repels the wall. It's counted from the named site, and another may be far lower even in a domain. The highest climb is the largest rise from any place to a later one as the wall passes, where steps beyond those calculated are taken to have the clean barrier.", "binding_energy_eV": {"r²SCAN+rVV10": -0.057, "r²SCAN": -0.06, "PBEsol": -0.054, "LDA": -0.052, "HSE06": -0.062}, "energy_deep_in_B_less_that_deep_in_A_eV": {"r²SCAN+rVV10": -0.26, "r²SCAN": -0.235, "PBEsol": -0.218, "LDA": -0.273, "HSE06": -0.254}, "clean_wall's_barrier_eV": {"r²SCAN+rVV10": 0.743, "r²SCAN": 0.774, "PBEsol": 0.729, "LDA": 0.766, "HSE06": 0.849}, "barrier_of_the_step_through_the_defect_upwards_and_downwards_eV": {"r²SCAN+rVV10": [1.223, 1.012], "r²SCAN": [1.229, 1.075], "PBEsol": [1.18, 0.963], "LDA": [1.252, 0.947], "HSE06": [1.321, 1.163]}, "highest_climb_to_pass_the_defect_upwards_and_downwards_eV": {"r²SCAN+rVV10": [1.284, 1.541], "r²SCAN": [1.276, 1.506], "PBEsol": [1.221, 1.435], "LDA": [1.313, 1.585], "HSE06": [1.365, 1.613]}, "agreement": "The methods agree on the sign of the defect's binding energy to the wall, and span 16% of the largest value. The methods agree on the sign of the barrier of the step through the defect, as the mean of its two directions, less the clean wall's, and span 15% of the largest value. The methods agree on the sign of the highest climb to pass the defect, in the harder direction, less the clean wall's barrier, and span 14% of the largest value.", "as_the_wall_passes": {"states": ["defect deep in A", "wall 8.2 Å below the pair's middle", "top of band 1", "wall 3.2 Å below the pair's middle", "top of band 2", "wall 1.9 Å above the pair's middle", "top of band 3", "wall 6.9 Å above the pair's middle, in a changed form", "defect deep in B, in a changed form"], "energies_eV": {"r²SCAN+rVV10": [0.0, -0.003, 0.755, 0.059, 1.281, 0.269, 1.031, -0.202, -0.26], "r²SCAN": [0.0, -0.005, 0.777, 0.042, 1.271, 0.196, 1.077, -0.175, -0.235], "PBEsol": [0.0, -0.005, 0.726, 0.036, 1.217, 0.254, 0.986, -0.164, -0.218], "LDA": [0.0, -0.001, 0.773, 0.06, 1.312, 0.365, 0.949, -0.221, -0.273], "HSE06": [0.0, -0.006, 0.845, 0.038, 1.359, 0.196, 1.116, -0.192, -0.254]}}, "in_r²SCAN+rVV10": {"clean_wall_energy_mJ_per_m2": -31, "single_domain": {"lattice_Å": {"a": 5.251, "b": 5.039, "c": 5.063}, "change_of_polarisation_as_the_wall_passes_by_Berry_phases_µC_per_cm2": 134.4}, "deep_in_A": {"Gd in place of Hf": {"distances_to_the_nearest_counter_ions_Å": [2.22, 2.23, 2.24, 2.29, 2.31, 2.31, 2.64, 3.6], "Bader_charge": 2.2}, "a vacancy of O": {"distances_of_the_nearest_counter_ions_from_the_empty_site_Å": [2.11, 2.25, 2.43, 3.32]}, "from_the_first_part_to_the_second_Å": [-1.81, 0.58, -0.93], "furthest_move_of_a_host_atom": "O, by 0.58 Å"}, "deep_in_B": {"Gd in place of Hf": {"distances_to_the_nearest_counter_ions_Å": [2.27, 2.31, 2.32, 2.34, 2.42, 2.42, 2.43, 2.5], "Bader_charge": 2.23}, "a vacancy of O": {"distances_of_the_nearest_counter_ions_from_the_empty_site_Å": [2.18, 2.18, 2.42, 3.35]}, "from_the_first_part_to_the_second_Å": [-3.25, 0.59, -0.87], "furthest_move_of_a_host_atom": "O, by 1.26 Å"}, "at_the_lowest_of_the_wall's_places": {"Gd in place of Hf": {"distances_to_the_nearest_counter_ions_Å": [2.27, 2.31, 2.32, 2.34, 2.42, 2.42, 2.43, 2.5], "Bader_charge": 2.23}, "a vacancy of O": {"distances_of_the_nearest_counter_ions_from_the_empty_site_Å": [2.18, 2.18, 2.42, 3.36]}, "from_the_first_part_to_the_second_Å": [-3.24, 0.58, -0.86], "furthest_move_of_a_host_atom": "O, by 1.27 Å"}}, "from_the_last_filled_level_to_the_first_empty_one_on_the_k-mesh_deep_in_A_deep_in_B_and_at_the_lowest_place_eV": {"about": "The charged sheet bends the bands across this cell, which can narrow these by 1 eV or more, and in a squat cell its images can widen them. So they're neither the crystal's gap nor a lone defect's level.", "r²SCAN+rVV10": [3.78, 4.28, 4.24], "HSE06": [4.83, 5.37, 5.33], "with_the_walls_and_no_defect": {"r²SCAN+rVV10": 4.6, "HSE06": 5.72}}, "structure_in_r²SCAN+rVV10": {"about": "The atoms within 3.9 Å of the first-named part of the defect at the lowest of the wall's places, in Å from it.", "atoms": ["Gd 0.000 0.000 0.000", "O 1.446 -1.242 1.223", "O -1.269 1.236 1.489", "O -1.117 -1.623 1.226", "O 1.513 1.281 -1.251", "O -1.388 1.505 -1.292", "O 1.378 1.359 1.457", "O -1.470 -1.342 -1.399", "O 1.222 -1.695 -1.373", "Zr -2.361 -0.268 2.495", "Zr 2.390 -0.188 -2.581", "Zr -2.435 2.647 0.109", "O -0.558 -0.811 3.465", "Hf 0.177 -2.612 2.487", "Zr 2.720 2.370 0.159", "Hf -0.154 -2.572 -2.593", "Hf 0.132 2.648 2.537", "Zr 2.633 -0.215 2.571", "Hf -0.071 2.681 -2.537", "Zr 2.628 -2.604 0.109", "Zr -2.343 -2.881 0.159", "Zr -2.547 -0.252 -2.751"]}, "notes_on_the_results": {"doubts": ["Deep in B the defect shifted 1 of the rows beside it by over a third of a reversal.", "In 2 of the 6 relaxed structures, which are marked below, a host atom lies over 1 Å from its place in the clean cell, so the defect has changed its form there. Any value that rests on them includes that change, which in so narrow a cell can take in a whole layer of oxygen. Such a layer can be half reversed, so the wall's stated distances are then only nominal, a lower form at one place may have been refused as another's, and one step's barrier isn't like for like with other defects'.", "Deep in B the search also found a form that is 0.23 eV lower in r²SCAN+rVV10. It isn't counted, since an atom had hopped or too much of the host had moved, so the form that is counted is only metastable.", "Band 3 has a well on its way. Between its images the highest climbs, upwards and downwards, are 1.08 and 1.23 eV in r²SCAN+rVV10, while the other values count only its top and its ends."]}, "run_times": ["r²SCAN+rVV10 relaxation of the unit cell in our DFT code, with starts or steps proposed by the learned potential PET-MAD, and its Berry phases (12 atoms): 55 s on 8 vCPUs (AMD EPYC).", "r²SCAN+rVV10 relaxations and elastic bands of a clean wall in our DFT code, with starts or steps proposed by the learned potential PET-MAD (84 atoms): 2,424 s on 8 vCPUs (AMD EPYC).", "r²SCAN+rVV10 single points in our DFT code, with a search for lower electronic states (84 atoms): 437 s on 8 vCPUs (AMD EPYC).", "r²SCAN+rVV10 relaxations and elastic bands of the clean wall in the defect's cell, in our DFT code, with starts or steps proposed by the learned potential PET-MAD (168 atoms): 2,375 s on 16 vCPUs (AMD EPYC).", "r²SCAN+rVV10 relaxations of the defect with the wall at one place, in our DFT code, with starts or steps proposed by the learned potential PET-MAD, 6 runs (167 atoms): 230 to 941 s each on 16 vCPUs (AMD EPYC, AMD EPYC 9R45, Intel Xeon).", "r²SCAN+rVV10 relaxations in our DFT code, where the defect's forms at the wall's places differed, from each other's, 2 runs (167 atoms): 679 to 1,141 s each on 16 vCPUs (AMD EPYC).", "a search by the learned potential PET-MAD for forms of the defect with one anion moved far, and r²SCAN+rVV10 relaxations in our DFT code of any low ones, 6 runs (167 atoms): 310 to 1,147 s each on 16 vCPUs (Intel Xeon, Intel Xeon 6975P-C, Intel Xeon Platinum 8488C).", "r²SCAN+rVV10 elastic bands of one step of the wall, in our DFT code, with starts or steps proposed by the learned potential PET-MAD, 3 runs (167 atoms): 2,352 to 2,994 s each on 16 vCPUs (AMD EPYC 9755, Intel Xeon).", "r²SCAN+rVV10 single points in our DFT code, with a search for lower electronic states, 2 runs (167 to 168 atoms): 890 to 1,234 s each on 16 vCPUs (AMD EPYC).", "r²SCAN relaxation of the unit cell in our DFT code, with starts or steps proposed by the learned potential PET-MAD, and its Berry phases (12 atoms): 61 s on 8 vCPUs (AMD EPYC).", "r²SCAN single points in our DFT code, with a search for lower electronic states, 2 runs (167 to 168 atoms): 510 to 2,194 s each on 16 vCPUs (AMD EPYC, Intel Xeon).", "PBEsol relaxation of the unit cell in our DFT code, with starts or steps proposed by the learned potential PET-MAD, and its Berry phases (12 atoms): 62 s on 8 vCPUs (AMD EPYC).", "PBEsol single points in our DFT code, with a search for lower electronic states, 2 runs (167 to 168 atoms): 117 to 1,756 s each on 16 vCPUs (AMD EPYC).", "LDA relaxation of the unit cell in our DFT code, with starts or steps proposed by the learned potential PET-MAD, and its Berry phases (12 atoms): 55 s on 8 vCPUs (AMD EPYC).", "LDA single points in our DFT code, with a search for lower electronic states, 2 runs (167 to 168 atoms): 130 to 865 s each on 16 vCPUs (AMD EPYC, Intel Xeon).", "HSE06 relaxation of the unit cell in our DFT code, with starts or steps proposed by the learned potential PET-MAD (12 atoms): 60 s on 8 vCPUs (AMD EPYC).", "HSE06 single points in our DFT code, with a search for lower electronic states (168 atoms): 93 s on one H200.", "HSE06 single points in our DFT code, with a search for lower electronic states (167 atoms): 14,313 s on 16 vCPUs (Intel Xeon)."]}